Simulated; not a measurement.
{"formula": "BaSr2In2", "space_group": "P4/mbm", "property": "optical response and colour of a metal", "method": {"name": "r²SCAN", "program": "dft", "known_error": "In our tests on 21 metals, its reflectance near 633 nm missed the measured one by 4 percentage points in the median, but by 19 to 28 in copper, TiN and AuAl₂, and in an earlier test by 38 in VN."}, "notes": ["The spectrum is that of independent particles, without local fields or spin–orbit coupling. The free electrons' damping isn't calculated, but taken as 0.1 eV. The transitions between bands are smeared by 0.1 eV, and their lifetimes, which would smooth peaks and dips, are left out.", "A reflectance is a flat surface's at normal incidence, and the colour is that of its mirror reflection in daylight. They and ε are means over polarisations. The film is free-standing and has that mean ε, and the sunlight is AM1.5G. The sphere is far smaller than the wavelength, and a value for a range is a mean over photon energy.", "The lowest plasmon is taken as the first energy at which ε₁ rises through zero with an ε₂ under 2, or under 5 if that zero is sharp. The strongest peak of energy loss can lie far higher."], "structure": {"cell": {"a": 9.239, "c": 4.693}, "sites": [["Ba", "2a", 0, 0, 0], ["Sr", "4h", 0.1717, 0.6717, 0.5], ["In", "4g", 0.3834, 0.8834, 0]], "relaxed_in": "r²SCAN", "starting_structure": "a calculated one from the Alexandria database"}, "values": {"unscreened_plasma_energy_of_free_electrons_eV": 2.8, "least_unscreened_plasma_energy_over_polarisations_eV": 2.16, "polarisation_of_plasmon_and_onset": "along c", "lowest_plasmon_eV": 3.3, "interband_onset_eV": null, "width_of_clear_window_above_plasmon_eV": 0.0, "reflectance_percent": {"450 nm": 50, "550 nm": 63, "633 nm": 70, "650 nm": 70}, "permittivity_at_633_nm": {"ε1": -11, "ε2": 9.8}, "interband_ε2": {"0.5 eV": 50, "0.75 eV": 29, "1 eV": 20, "1.25 eV": 22, "1.5 eV": 31, "2 eV": 9.0, "3 eV": 3.6, "5 eV": 4.3}, "plasmonic_quality_−ε1/ε2_at_633_nm": 1.1, "colour_CIELAB": {"L*": 84, "a*": -2, "b*": 13, "C*": 13}, "sunlight_absorbed_by_an_opaque_piece_percent": 39, "daylight_through_a_10_nm_film_percent": 47, "width_of_hyperbolic_range_eV": 0.0, "absorption_of_a_small_sphere_in_water_um2_per_um3": {"400 to 700 nm": 46, "700 to 1350 nm": 5.3}, "mean_interband_ε2_from_800_to_2500_nm": 27}, "ground_state": {"method": "r²SCAN", "program": "dft", "energy_above_hull_meV_per_atom": 63, "magnetic_order": "none"}, "notes_on_the_results": {"notes": ["The free electrons' plasma energy is 2.80 eV (2.2 across c and 3.8 along c). The plasmon is given for light polarised along c, where the crystal conducts best. With the transitions between bands, the lowest plasmon lies at 3.30 eV, where that polarisation's ε₁ rises through zero and ε₂, with the free electrons' part, is 1.8. By axis, the lowest plasmons are: none under 8 eV (a zero at 0.31 eV is too damped) across c and 3.30 eV along c.", "Up to 8 eV, the mean ε₂ of the transitions between bands has local peaks of 32 at 1.5 eV and 6.1 at 3.7 eV. For light polarised along c, the ε₂ of the transitions between bands is already over 1 at 0.3 eV, the lowest energy that is looked at, so no onset is given. It is over 1 at the plasmon, so no clear window, in which it would stay under 1, opens there.", "At 633 nm, depending on the polarisation, it reflects 72% across c and 65% along c, a contrast of 7 points.", "Between 0.5 and 5 eV, a small sphere of it in water absorbs with its most prominent peak at 2.74 eV, where its cross-section for each volume is 87 μm² per μm³ and ε is −3.4 + 2.1i for the polarisation that absorbs most. The sphere's plasmon needs ε₁ near −3.5 and a small ε₂.", "From 3.70 eV to 5.15 eV, ε₁ is negative for one polarisation and positive for another, and that is the widest of several such stretches. But to count as hyperbolic it has to be larger in size than ε₂ in both, and no such range is 0.05 eV wide. Within that stretch it comes nearest at 4.48 eV, where ε is −1.3 + 5.1i across c and 0.92 + 3.7i along c."]}, "run_times": {"this_property": ["r²SCAN single point with independent-particle optics (10 atoms, 160 k-points, 80-point k-mesh for the optics, 193 bands, k·p interpolation between the k-points): 1.9 min on 4 vCPUs (AMD EPYC)."]}}